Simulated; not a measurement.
{"series": "Permittivity and gap: perovskite SrTiO₃ with 4 M for Sr in 8 formula units, with its cations in a quasi-random order, as a (001) film clamped to the lattice of SrMoO₃", "what_changes": "M", "about": "These values are gathered from the members' own records, and the series may have further members that aren't given here. A pair of members is compared in the methods that have both. The methods disagree on it if two put it in opposite orders, each by more than any stated margin, and it's otherwise too close to tell if one is within that margin. Signs are counted likewise. A percentage is null where the mean size is within the margin. Agreement between methods doesn't show that they're right.", "quantities": [{"quantity": "1000 over the static permittivity normal to the film", "methods_and_checks": ["DFT in VASP at 0 K, in small ordered cells, from structures that the learned potential PET-MAD proposed. Each functional has its own relaxations. A ferroelectric cell's permittivity is that of one frozen domain. So a dopant or strain that makes it more polar can lower it here, and yet raise it at room temperature, by bringing the Curie point nearer. No such permittivity has a check against measurements. Of the checks against measurements that bear on such cells, r²SCAN+rVV10 passed 2 and missed 4, as the members' records say. It missed the check of changes with doping and alloying. A doped cell is one arrangement in one shape of cell, either of which can decide the sign of a change. Undoped SrTiO₃ is slightly ferroelectric here in r²SCAN+rVV10 and PBEsol, but not in the LDA, so a change that undoes this can raise its permittivity. The real crystal isn't polar even when cold, because of its ions' quantum motion, which is left out here."], "members": [{"member": "Ba", "note": "As the cell repeats, its added Ba atoms form an endless network of sites under 4 Å apart. Its own record lists a doubt.", "r²SCAN+rVV10": 4.6, "PBEsol": 4.5, "LDA": 1.7}, {"member": "Ca", "note": "As the cell repeats, its added Ca atoms form an endless network of sites under 4 Å apart. Its own record lists a doubt."}]}, {"quantity": "1000 over the mean static permittivity", "methods_and_checks": ["DFT in VASP at 0 K, in small ordered cells, from structures that the learned potential PET-MAD proposed. Each functional has its own relaxations. A ferroelectric cell's permittivity is that of one frozen domain. So a dopant or strain that makes it more polar can lower it here, and yet raise it at room temperature, by bringing the Curie point nearer. No such permittivity has a check against measurements. Of the checks against measurements that bear on such cells, r²SCAN+rVV10 passed 2 and missed 4, as the members' records say. It missed the check of changes with doping and alloying. A doped cell is one arrangement in one shape of cell, either of which can decide the sign of a change. Undoped SrTiO₃ is slightly ferroelectric here in r²SCAN+rVV10 and PBEsol, but not in the LDA, so a change that undoes this can raise its permittivity. The real crystal isn't polar even when cold, because of its ions' quantum motion, which is left out here."], "members": [{"member": "Ba", "note": "As the cell repeats, its added Ba atoms form an endless network of sites under 4 Å apart. Its own record lists a doubt.", "r²SCAN+rVV10": 7.8, "PBEsol": 7.4, "LDA": 3.7}, {"member": "Ca", "note": "As the cell repeats, its added Ca atoms form an endless network of sites under 4 Å apart. Its own record lists a doubt."}]}, {"quantity": "the permittivity between fields of ±1 MV/cm normal to the film", "methods_and_checks": ["DFT in VASP at 0 K, in small ordered cells, from structures that the learned potential PET-MAD proposed. Each functional has its own relaxations. Of the checks against measurements that bear on such cells, r²SCAN+rVV10 passed none and missed 1, as the members' records say. A doped cell is one arrangement in one shape of cell, either of which can decide the sign of a change."], "members": [{"member": "Ba", "note": "As the cell repeats, its added Ba atoms form an endless network of sites under 4 Å apart. The field switches it in r²SCAN+rVV10 and PBEsol. Its own record lists a doubt.", "r²SCAN+rVV10": 239.0, "PBEsol": 248.0, "LDA": 202.0}, {"member": "Ca", "note": "As the cell repeats, its added Ca atoms form an endless network of sites under 4 Å apart. Its own record lists a doubt."}]}, {"quantity": "the gap, in eV", "methods_and_checks": ["DFT in VASP at 0 K, in small ordered cells, from structures that the learned potential PET-MAD proposed. Each functional has its own relaxations, but for the hybrids and any G₀W₀, which are on the r²SCAN+rVV10 structures. Of the checks against measurements that bear on such cells, HSE06 passed 1 and missed none, as the members' records say. A doped cell is one arrangement in one shape of cell, either of which can decide the sign of a change."], "members": [{"member": "Ba", "note": "As the cell repeats, its added Ba atoms form an endless network of sites under 4 Å apart. Its own record lists a doubt.", "r²SCAN+rVV10": 2.48, "PBEsol": 2.08, "LDA": 1.94, "HSE06": 3.59, "dielectric-dependent hybrid": 3.55}, {"member": "Ca", "note": "As the cell repeats, its added Ca atoms form an endless network of sites under 4 Å apart. Its own record lists a doubt.", "r²SCAN+rVV10": 2.75, "PBEsol": 2.39, "LDA": 2.31, "HSE06": 3.91, "dielectric-dependent hybrid": 4.0}], "agreement": {"margin": 0.02, "all methods": {"on_each_member's_sign": {"agree": 2, "disagree": 0}, "on_each_pair's_order": {"agree": 1, "disagree": 0}}, "PBEsol against r²SCAN+rVV10": {"on_each_member's_sign": {"agree": 2, "disagree": 0}, "on_each_pair's_order": {"agree": 1, "disagree": 0}, "mean_difference": -0.38, "mean_absolute_difference_as_percent_of_the_mean_size": 14.5, "mean_absolute_difference_in_changes_between_members_as_percent_of_their_mean_size": 14.8}, "LDA against r²SCAN+rVV10": {"on_each_member's_sign": {"agree": 2, "disagree": 0}, "on_each_pair's_order": {"agree": 1, "disagree": 0}, "mean_difference": -0.49, "mean_absolute_difference_as_percent_of_the_mean_size": 18.7, "mean_absolute_difference_in_changes_between_members_as_percent_of_their_mean_size": 37.0}, "HSE06 against r²SCAN+rVV10": {"on_each_member's_sign": {"agree": 2, "disagree": 0}, "on_each_pair's_order": {"agree": 1, "disagree": 0}, "mean_difference": 1.14, "mean_absolute_difference_as_percent_of_the_mean_size": 43.4, "mean_absolute_difference_in_changes_between_members_as_percent_of_their_mean_size": 18.5}, "dielectric-dependent hybrid against r²SCAN+rVV10": {"on_each_member's_sign": {"agree": 2, "disagree": 0}, "on_each_pair's_order": {"agree": 1, "disagree": 0}, "mean_difference": 1.16, "mean_absolute_difference_as_percent_of_the_mean_size": 44.4, "mean_absolute_difference_in_changes_between_members_as_percent_of_their_mean_size": 66.7}}}]}